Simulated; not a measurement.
{"formula": "Sc3Pt3Al8", "space_group": "C2/m", "property": "optical response and colour of a metal", "method": {"name": "r²SCAN", "program": "dft", "known_error": "In our tests on 21 metals, its reflectance near 633 nm missed the measured one by 4 percentage points in the median, but by 19 to 28 in copper, TiN and AuAl₂, and in an earlier test by 38 in VN."}, "notes": ["The spectrum is that of independent particles, without local fields or spin–orbit coupling. The free electrons' damping isn't calculated, but taken as 0.1 eV. The transitions between bands are smeared by 0.1 eV, and their lifetimes, which would smooth peaks and dips, are left out.", "A reflectance is a flat surface's at normal incidence, and the colour is that of its mirror reflection in daylight. They and ε are means over polarisations. The film is free-standing and has that mean ε, and the sunlight is AM1.5G. The sphere is far smaller than the wavelength, and a value for a range is a mean over photon energy.", "The lowest plasmon is taken as the first energy at which ε₁ rises through zero with an ε₂ under 2, or under 5 if that zero is sharp. The strongest peak of energy loss can lie far higher. Over 8 eV ε₁ often grazes zero, so the plasmon can be many eV wide, and another zero could have counted. Its energy hasn't been tested against measurement."], "structure": {"cell": {"a": 14.98, "b": 4.252, "c": 9.404, "beta": 127.99}, "sites": [["Sc", "2a", 0, 0, 0], ["Sc", "4i", 0.2808, 0, 0.284], ["Pt", "2c", 0, 0, 0.5], ["Pt", "4i", 0.364, 0, 0.0031], ["Al", "4i", 0.1456, 0, 0.4359], ["Al", "4i", 0.1548, 0, 0.8701], ["Al", "4i", 0.3615, 0, 0.7372], ["Al", "4i", 0.4967, 0, 0.341]], "relaxed_in": "r²SCAN", "starting_structure": "a calculated one from the Alexandria database"}, "values": {"unscreened_plasma_energy_of_free_electrons_eV": 3.21, "least_unscreened_plasma_energy_over_polarisations_eV": 2.66, "polarisation_of_plasmon_and_onset": "in the direction in which the crystal conducts best", "lowest_plasmon_eV": 16.6, "interband_onset_eV": null, "reflectance_percent": {"450 nm": 49, "550 nm": 51, "633 nm": 55, "650 nm": 56}, "permittivity_at_633_nm": {"ε1": -0.59, "ε2": 20}, "interband_ε2": {"0.5 eV": 61, "0.75 eV": 45, "1 eV": 39, "1.25 eV": 32, "1.5 eV": 26, "2 eV": 20, "3 eV": 16, "5 eV": 8.7}, "plasmonic_quality_−ε1/ε2_at_633_nm": 0.03, "colour_CIELAB": {"L*": 77, "a*": 2, "b*": 2, "C*": 3}, "sunlight_absorbed_by_an_opaque_piece_percent": 43, "daylight_through_a_10_nm_film_percent": 25, "width_of_hyperbolic_range_eV": 0.0, "absorption_of_a_small_sphere_in_water_um2_per_um3": {"400 to 700 nm": 14, "700 to 1350 nm": 4.8}, "mean_interband_ε2_from_800_to_2500_nm": 39}, "ground_state": {"method": "r²SCAN", "program": "dft", "energy_above_hull_meV_per_atom": 71, "magnetic_order": "none"}, "notes_on_the_results": {"notes": ["The free electrons' plasma energy is 3.21 eV (3.8 along b, 3.0 at 11° from c and 2.7 at 49° from a). The plasmon is given for light polarised in the direction in which the crystal conducts best. That polarisation's ε₁ first rises through zero at 2.39 eV, but with an ε₂ of 15 that is too damped to count as a plasmon. The lowest zero that is sharp, or has little loss, is the plasmon at 16.60 eV.", "For light polarised in the direction in which the crystal conducts best, the ε₂ of the transitions between bands is already over 1 at 0.3 eV, the lowest energy that is looked at, so no onset is given. A clear window, in which it stays under 1 just above the plasmon, is looked for only where the plasmon lies under 5 eV.", "At 633 nm, by axis, ε is −4.4 + 20i at 3° from a, −1.9 + 19i along b and 4.5 + 22i nearly perpendicular to the ab plane.", "The absorption of a small sphere of it in water has no strong, clear peak between 0.5 and 5 eV, but rises to 61 μm² per μm³ by 5 eV. The sphere's plasmon needs ε₁ near −3.5 and a small ε₂.", "From 0.36 eV to 3.42 eV, ε₁ is negative for one polarisation and positive for another. But to count as hyperbolic it has to be larger in size than ε₂ in both, and no such range is 0.05 eV wide. Within that stretch it comes nearest at 0.76 eV, where ε is −24 + 45i along b and 16 + 54i at 3° from a."]}, "run_times": {"this_property": ["r²SCAN single point with independent-particle optics (14 atoms, 240 k-points, 120-point k-mesh for the optics, 158 bands, k·p interpolation between the k-points): 47 s on 16 vCPUs (AMD EPYC)."]}}